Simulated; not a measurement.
{"formula": "CsScMo2O8", "space_group": "P-3m1", "property": "Bader charges", "method": {"name": "r²SCAN, with Bader's analysis of the density", "program": "our DFT code", "known_error": "In our tests on over 100 crystals, our DFT code's and VASP's mean charges of an element differed by 0.01 e in the median, and by about 0.3 e at most, in perchlorates, where our DFT code's match a calculation with all the electrons."}, "notes": ["Sites are numbered by element in the order of the structure's list, and are given only where an element's atoms differ by 0.05 e or more.", "A Bader charge is not an oxidation state: in a salt it's usually smaller, and in an alloy it also counts how the atoms share the space.", "Our own script averages the atoms' charges, and gives any maximum of the density on a bond between two like atoms of a non-metal or metalloid to those atoms.", "The remaining notes are on the crystal's structure and ground state.", "In a wide-gap oxide of Ti, V, Nb, Ta, Mo or W, the gap in r²SCAN is typically 0 to 15% below the measured edge of absorption, by our tests."], "values": {"mean_charges_e": {"Cs": 0.91, "Sc": 2.2, "Mo": 2.73, "O": -1.07}, "charges_of_unlike_sites_e": {"O1": -0.96, "O2": -1.11}, "mean_basin_volumes_Å3": {"Cs": 35.9, "Sc": 8.4, "Mo": 11.6, "O": 18.9}}, "structure": {"cell": {"a": 5.837, "c": 8.083}, "sites": [["Cs", "1a", 0, 0, 0], ["Sc", "1b", 0, 0, 0.5], ["Mo", "2d", "1/3", "2/3", 0.2777], ["O", "2d", "1/3", "2/3", 0.0646], ["O", "6i", 0.1662, 0.8338, 0.3464]], "relaxed_in": "r²SCAN", "starting_structure": "a calculated one from the Materials Cloud three-dimensional crystals database, as copied in the data set Massive Atomic Diversity"}, "ground_state": {"method": "r²SCAN", "program": "our DFT code", "energy_above_hull_meV_per_atom": 0, "magnetic_order": "none"}, "notes_on_the_results": {"notes": ["The basins leave out 8% of the cell, where the density is under 0.001 electrons per bohr³."]}, "run_times": {"this_property": ["Our DFT code, r²SCAN single point with Bader charges (12 atoms, 240 k-points): 13 s on 4 vCPUs (AMD EPYC)."]}}